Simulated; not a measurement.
{"formula": "Ca2AuAs", "space_group": "Fm-3m", "property": "phonon spectrum", "method": {"name": "harmonic phonons by finite displacements in r²SCAN", "program": "The DFT code for the forces and phonopy 4.13 for the interpolation, with our own scripts for the force constants and sums", "known_error": "In our tests of r²SCAN on insulators without moments, the highest optical frequency at Γ, without any longitudinal shift, was typically 1.3% from the measured one (91 crystals) and the entropy at 298 K 1.2% (62), with nine in ten within about 6 and 4%, but one soft polar mode was 30% too low."}, "notes": ["The force constants are from frozen waves at 8 distinct wavevectors, on a superlattice that is at least 20 Å across.", "The LO–TO splitting is from Born charges and ε∞ found by perturbation theory with r²SCAN.", "The sums over the modes are given whether or not the crystal survives to each temperature, and leave out anharmonicity and thermal expansion.", "An instability between the calculated wavevectors could be missed, as could a weak one to a uniform strain.", "The Debye temperature is that of a Debye spectrum with the same mean frequency, and can lie far from the usual one, which rests on the sound waves.", "The dispersion's lines are in the reciprocal axes of the conventional cell, and run from Γ up to the wave that doubles the primitive cell. A point with * is interpolated, which is least sure for the lowest branches, and can make a real mode imaginary. At ζ = 0 the longitudinal modes have their shift for that direction.", "The values leave out spin–orbit coupling.", "The remaining notes are on the crystal's structure and ground state.", "The ground state's two gaps alone don't show whether spin–orbit coupling has inverted the bands.", "With spin–orbit coupling a gap in r²SCAN is usually too narrow, unless the bands are inverted, so it needn't be nearer the real one than the gap without."], "caution": "The crystal's structure or ground state is in some doubt; see the notes after the results.", "structure": {"cell": {"a": 7.224}, "sites": [["Ca", "8c", 0.25, 0.25, 0.25], ["Au", "4a", 0, 0, 0], ["As", "4b", 0.5, 0.5, 0.5]], "relaxed_in": "r²SCAN", "starting_structure": "a calculated one from the Open Quantum Materials Database"}, "values": {"has_imaginary_modes": false, "highest_frequency_cm-1": 250, "optical_frequencies_at_gamma_cm-1": [67, 67, 67, 145, 145, 145, 192, 192, 192], "frequencies_at_zone_boundary_cm-1": {"L": [38, 38, 49, 105, 105, 138, 151, 151, 157, 171, 176, 176], "X": [43, 43, 49, 78, 78, 103, 114, 116, 116, 195, 195, 250]}, "dispersion_cm-1": {"(ζ, 0, 0)": {"ζ = 0": [0, 0, 0, 67, 67, 69, 145, 145, 190, 192, 192, 192], "ζ = 1/4*": [19, 19, 39, 70, 70, 86, 138, 138, 182, 192, 192, 203], "ζ = 1/2": [36, 36, 47, 74, 74, 110, 129, 129, 156, 194, 194, 225], "ζ = 3/4*": [43, 43, 48, 77, 77, 116, 121, 123, 123, 194, 194, 242], "ζ = 1": [43, 43, 49, 78, 78, 103, 114, 116, 116, 195, 195, 250]}, "(ζ, ζ, 0)": {"ζ = 0": [0, 0, 0, 67, 67, 69, 145, 145, 190, 192, 192, 192], "ζ = 1/4*": [25, 32, 44, 74, 84, 92, 133, 159, 182, 183, 184, 199], "ζ = 1/2": [38, 41, 46, 82, 100, 118, 127, 158, 164, 172, 185, 196], "ζ = 3/4*": [41, 45, 48, 89, 93, 108, 113, 127, 141, 189, 189, 220], "ζ = 1": [43, 43, 49, 78, 78, 103, 114, 116, 116, 195, 195, 250]}, "(ζ, ζ, ζ)": {"ζ = 0": [0, 0, 0, 67, 67, 69, 145, 145, 190, 192, 192, 192], "ζ = 1/8*": [23, 23, 33, 73, 73, 76, 147, 147, 182, 190, 190, 195], "ζ = 1/4": [33, 33, 46, 88, 88, 98, 150, 150, 175, 185, 185, 188], "ζ = 3/8*": [37, 37, 48, 100, 100, 123, 150, 150, 169, 174, 180, 180], "ζ = 1/2": [38, 38, 49, 105, 105, 138, 151, 151, 157, 171, 176, 176]}}, "density_of_states": {"bin_width_cm-1": 20, "percent_of_modes": [0, 9, 16, 2, 13, 10, 13, 8, 8, 15, 3, 1, 0]}, "mean_frequency_cm-1": 118, "mean_frequency_by_element_cm-1": {"Ca": 157, "Au": 46, "As": 112}, "debye_temperature_of_the_mean_frequency_K": 226, "widest_gap_cm-1": 18, "branch_groups": [{"branches": 3, "range_cm-1": [0, 49], "kinetic_energy_percent": {"Au": 95}}, {"branches": 9, "range_cm-1": [67, 250], "kinetic_energy_percent": {"Ca": 65, "As": 33}}], "zero_point_energy_meV_per_atom": 22.0, "vibrational_free_energy_meV_per_atom": {"50 K": 20, "100 K": 13, "200 K": -14, "298 K": -54, "600 K": -218, "1000 K": -497}, "vibrational_entropy_J_per_K_mol_atoms": {"50 K": 7.9, "100 K": 18.7, "200 K": 33.7, "298 K": 43.1, "600 K": 60.3, "1000 K": 73.0}, "isochoric_heat_capacity_J_per_K_mol_atoms": {"50 K": 11.6, "100 K": 19.2, "200 K": 23.2, "298 K": 24.1, "600 K": 24.7, "1000 K": 24.9}, "isochoric_specific_heat_at_298_K_J_per_g_K": 0.274, "mean_on_site_force_constant_N_per_m": {"Ca": 62, "Au": 29, "As": 60}, "rms_displacement_along_one_axis_at_298_K_Å": {"Ca": 0.11, "Au": 0.145, "As": 0.103}, "rms_displacement_along_one_axis_at_0_K_Å": {"Ca": 0.055, "Au": 0.045, "As": 0.047}}, "ground_state": {"method": "r²SCAN", "program": "dft", "energy_above_hull_meV_per_atom": 57, "magnetic_order": "none"}, "notes_on_the_results": {"notes": ["The optical frequencies at Γ are without the shift of the longitudinal modes, which takes none above the highest.", "The zone's boundary is listed only where a wave doubles the cell. The softest mode there has 96% of its kinetic energy on Au, and moves the atoms mostly across the wavevector. Au moves furthest.", "The remaining notes are on the crystal's structure and ground state.", "In r²SCAN, a gap as narrow as this crystal's is often half the real one, or less."]}, "run_times": {"this_property": ["r²SCAN single point, 3 runs (4 atoms, 8×8×8 k-mesh): 6 to 28 s each on 4 vCPUs (AMD EPYC), summing to 59 s.", "r²SCAN single point, 16 runs: from 16 s (8 atoms, 256 k-points) to 34 s (16 atoms, 128 k-points) on 16 vCPUs (AMD EPYC), summing to 6.7 min.", "r²SCAN DFPT permittivity and Born charges with their ground state (4 atoms, 432 k-points, 2,000-point k-mesh for the density and further k-points of its own for the field's response): 88 s on 4 vCPUs (AMD EPYC).", "phonopy, phonon spectrum and thermal properties from given force constants (4 atoms): 2 s on 4 vCPUs (Intel Xeon).", "phonopy, phonon density of states from given force constants (4 atoms): 2 s on 4 vCPUs (Intel Xeon).", "phonopy, phonon dispersion from given force constants (4 atoms): 2 s on 4 vCPUs (Intel Xeon).", "Together these used 2.0 vCPU-hours."]}}